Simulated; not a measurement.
{"formula": "Cs2RbPtO2", "space_group": "Pnnm", "property": "magnetic ground state among collinear orders", "method": {"name": "r²SCAN+rVV10", "program": "dft", "known_error": "On insulators without a U in our tests, it told rightly whether a magnet has a net moment or is an antiferromagnet in 124 of 135, missed measured ordered moments by 0.4 μB on average, and gave an order to 9 of 22 that really have none. Its competing phases and elements may have used any of our builds. Put on one zero, their energies agreed within 0.13 meV per atom in nine of ten, but about one magnetic run in fifty ended in another state."}, "notes": ["The moments are spins alone, and a site's is that within a sphere whose radius is about 0.4 of its atom's shortest bond.", "The values with spin–orbit coupling rest on a further run, with no atom moved and the spins started along c. All the others leave it out.", "Without a U, the gap in r²SCAN+rVV10 of a compound with moments on an open d shell can be several times too narrow.", "The magnetic orders were compared without spin–orbit coupling, which is strong on Pt, and can change which is lowest."], "caution": "Some of these results are doubtful; see the notes after them.", "values": {"magnetic_order": "antiferromagnetic", "kind_of_order_is_decided_in_this_method": true, "net_moment_μB_per_formula_unit": 0.0, "site_moments_μB": {"Pt": [0.39, -0.39], "O": [0.21, -0.21]}, "with_spin_orbit": {"sizes_of_spin_moments_μB": {"Pt": 0.32, "O": 0.17}}, "without_it_on_the_same_k_points": {"sizes_of_spin_moments_μB": {"Pt": 0.39, "O": 0.21}}, "list_of_orders": [{"order": "the ground state's order (spins opposed in all of the Pt–Pt pairs at 4.57 Å, all at 6.20 Å and half at 6.83 Å)", "energy_meV_per_magnetic_atom": -1.1}, {"order": "spins opposed in all of the Pt–Pt pairs at 4.57 Å, none at 6.20 Å and half at 6.83 Å", "energy_meV_per_magnetic_atom": -0.3}, {"order": "parallel spins", "energy_meV_per_magnetic_atom": 0}, {"order": "spins opposed in none of the Pt–Pt pairs at 4.57 Å, none at 6.20 Å and half at 6.83 Å", "energy_meV_per_magnetic_atom": 0.3}]}, "structure": {"cell": {"a": 6.195, "b": 11.28, "c": 4.574}, "sites": [["Cs", "4g", 0.3955, 0.2351, 0], ["Rb", "2a", 0, 0, 0], ["Pt", "2c", 0, 0.5, 0], ["O", "4g", 0.2534, 0.6009, 0]], "relaxed_in": "r²SCAN+rVV10", "starting_structure": "a calculated one from the Alexandria database"}, "ground_state": {"method": "r²SCAN+rVV10", "program": "dft", "energy_above_hull_meV_per_atom": 20}, "notes_on_the_results": {"notes": ["By their coarse meshes of k-points, the list's energies can be several meV off.", "Spins are opposed in all of the Pt–Pt pairs at 4.57 Å and in all at 6.20 Å. The spins form alternating (101) layers, 3.7 Å apart.", "This is the lowest state found from seven collinear starts. The list's distances and energies, per Pt, are from rougher runs with fewer k-points, on the structure relaxed from parallel spins. With the full k-points, and relaxed only where that promised a gain, this state lies 1.1 meV per Pt below parallel spins. Relaxing this order promised next to no gain, so its structure is the one to which the parallel start relaxed. The list leaves out further states, from +0.6 up."]}}